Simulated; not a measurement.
{"formula": "Na4SnSe4", "space_group": "P-42_1c", "property": "second-order optical susceptibility", "method": {"name": "r²SCAN perturbation theory to third order, for the electrons at low frequency with the ions held, on the structure from r²SCAN+rVV10", "program": "The DFT code, with our own scripts for the figures over directions", "known_error": "In our tests on 17 crystals with gaps over 1.5 eV in r²SCAN, a main entry was typically 15% from the one measured with infrared light and at worst 3 times it, in NaNO₂, and small entries were far rougher."}, "notes": ["The response has local fields but no excitons, and keeps r²SCAN's own gap, which is about 2.0 eV on its k-mesh, though a mesh can miss the band edges.", "d is half of χ⁽²⁾, in Voigt's notation with x, y and z along a, b and c. Symmetry, and Kleinman's at low frequency, gives the entries that aren't listed, and all change sign in the inverted crystal.", "A powder's d is Kurtz and Perry's root mean square over orientations, which ignores phase matching. The largest d is a size, without its sign.", "Miller's ratio is the powder's d over the cube of the mean linear susceptibility.", "The values leave out spin–orbit coupling.", "The remaining notes are on the crystal's structure and ground state.", "The gap in r²SCAN+rVV10 is typically 20 to 30% too narrow, by our tests."], "values": {"powder_d_pm_per_V": 9.5, "largest_d_with_pump_and_harmonic_polarised_alike_pm_per_V": 13.0, "light_polarised_for_that_d": "at θ = 55° from z and φ = 45° from x", "d_pm_per_V": {"d14": 11.2}, "refractive_indices_for_light_polarised": {"across c": 2.115, "along c": 2.096}, "miller_ratio_pm_per_V": 0.232}, "structure": {"cell": {"a": 8.089, "c": 7.264}, "sites": [["Na", "8e", 0.0917, 0.3042, 0.4713], ["Sn", "2a", 0, 0, 0], ["Se", "8e", 0.0983, 0.7565, 0.8083]], "relaxed_in": "r²SCAN+rVV10", "starting_structure": "a calculated one from the Materials Project"}, "ground_state": {"method": "r²SCAN+rVV10", "program": "dft", "energy_above_hull_meV_per_atom": 0, "magnetic_order": "none"}, "run_times": {"this_property": ["r²SCAN DFPT Raman tensors and χ⁽²⁾ with their ground state (18 atoms, 36 k-points, further k-points of its own for the field's response): 2.8 min on 16 vCPUs (AMD EPYC)."]}}